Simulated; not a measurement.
{"formula": "SnO", "space_group": "Pmn2_1", "property": "large polarons", "method": {"name": "r²SCAN+rVV10, by Fröhlich's model and Feynman's solution of it, from the band masses, the Born charges and the vibrations at Γ, with the response to a field in r²SCAN", "program": "dft", "known_error": "In our tests on six simple semiconductors and halides, the electrons' coupling lay within 20% of the value that follows from measurements in five (listed by Devreese, arXiv:cond-mat/0004497) and was half of it in CuCl (whose measured phonon we took from memory), and holes, edges of d or f bands and compounds of Pb, Bi or Po weren't tested."}, "notes": ["Spin–orbit coupling is left out. Where the edge is made of the p, d or f levels of Sn, it can change a mass severalfold, and the other values change with the mass.", "Masses are in electron masses, at the polar phonons' energy from each band edge, and α is the Fröhlich coupling. The model leaves out short-range forces, which can trap a carrier whatever its α.", "Here k is in the reciprocal vectors of the cell that is given.", "The remaining notes are on the crystal's structure and ground state.", "A real form can lie above another if it is made at high pressure or temperature. DFT can also misrank two forms, as r²SCAN puts rutile above anatase, and hcp Co above bcc.", "The gap in r²SCAN+rVV10 is typically 20 to 30% too narrow, by our tests."], "caution": "The crystal's structure or ground state is in some doubt; see the notes after the results.", "values": {"electron_frohlich_coupling": 0.715, "electron_polaron_binding_meV": 41, "electron_polaron_mass_m_e": 0.4, "hole_frohlich_coupling": 1.15, "hole_polaron_binding_meV": 67, "hole_polaron_mass_m_e": 1.1, "mean_longitudinal_polar_phonon_meV": 57}, "structure": {"cell": {"a": 3.303, "b": 5.757, "c": 4}, "sites": [["Sn", "2a", 0, 0.2295, 0], ["O", "2a", 0, 0.8935, 0.2154]], "relaxed_in": "r²SCAN+rVV10", "starting_structure": "a calculated one from the Materials Project"}, "ground_state": {"method": "r²SCAN+rVV10", "program": "dft", "energy_above_hull_meV_per_atom": 130, "magnetic_order": "none"}, "notes_on_the_results": {"notes": ["ε∞ is 6.33 and ε₀ is 11.6, and 1/ε∞ − 1/ε₀, as a mean over directions, is 0.0717. The longitudinal polar modes that screen most lie between 30 and 77 meV.", "Electrons, at a point near k = (0.39, 0.5, 0.01): the conductivity mass is 0.35, and α uses ⟨√m⟩² = 0.39. Summed over the polar modes, α is 0.71, and with a mean phonon of 57 meV the length √(ħ/2mω) is 13.1 Å. The polaron is bound by 41.1 meV, and its mass is 0.40. With the band's anisotropy, the coupling is taken to add to the polaron's mass as α = 0.79 would in a round band. By direction and band, the masses run from about 0.19 to 0.77 or more, so one mass stands for them only roughly.", "Holes, at Γ: the conductivity mass is 0.81, and α uses ⟨√m⟩² = 1.1. Summed over the polar modes, α is 1.15, and with a mean phonon of 58 meV the length √(ħ/2mω) is 7.7 Å. The polaron is bound by 67.4 meV, and its mass is 1.1. With the band's anisotropy, the coupling is taken to add to the polaron's mass as α = 1.77 would in a round band. By direction and band, the masses run from about 0.41 to 24 or more, so one mass stands for them only roughly.", "The remaining notes are on the crystal's structure and ground state.", "Another structure of this formula, a measured one (COD 1100021) in space group P4/nmm, lies 91 meV per atom below the crystal."]}, "run_times": {"this_property": ["r²SCAN+rVV10 finite-difference Γ-point phonons with their ground state (4 atoms, 180 k-points): 29 s on 16 vCPUs (AMD EPYC).", "r²SCAN DFPT permittivity and Born charges with their ground state (4 atoms, 180 k-points, 720-point k-mesh for the field's response in a reduced basis): 60 s on 4 vCPUs (AMD EPYC).", "r²SCAN+rVV10 single point with band energies, 3 runs (4 atoms, 120 k-points): from 3 s (bands at 1 k-point) to 8 s (bands at 197 k-points) on 4 vCPUs (AMD EPYC), summing to 16 s.", "Together these used 13 vCPU-minutes."]}}